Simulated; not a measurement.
{"formula": "SnSe2", "space_group": "Fd-3m", "property": "Seebeck coefficient against doping and temperature", "of": {"carriers": "holes"}, "method": {"name": "Boltzmann equation at a constant relaxation time, on r²SCAN's bands with spin–orbit coupling and without rVV10", "program": "The DFT code and BoltzTraP2 26.3.1", "known_error": "In our tests on 18 doped crystals with gaps under 1 eV in r²SCAN, it missed 76 measured coefficients by 24 μV/K in the median, and nine in ten by under 100."}, "notes": ["BoltzTraP2 interpolated the bands from 184 k-points that symmetry leaves distinct, and misses further points near the edges by about 3 meV.", "The undoped values hang on the gap, and the coefficient above all on the assumption that electrons and holes have the same relaxation time. At 300 K they hold only for a perfect crystal, since a real one's defects can outnumber so few carriers. At 300 K the coefficient can be tens of μV/K off, since the sums count no state over 18 kT from the Fermi level.", "Each mass is that of one parabolic band with as many holes and the same conductivity or Seebeck coefficient. Those are of the holes alone, and count the undoped crystal's own among them.", "While one sign of carrier conducts, the coefficient depends on how the relaxation time changes with energy, and not on its length. The second set of values has scattering in proportion to the density of states, which in doped crystals missed measurements by more, nearly always falling short, and sometimes had the wrong sign.", "Doping only moves the Fermi level in the static crystal's bands, which is crude at 10²¹ per cm³. Phonon drag and polarons are left out, and whether the crystal can be so doped or so heated isn't calculated."], "caution": "Some of these results are doubtful; see the notes after them.", "structure": {"origin_choice": 2, "cell": {"a": 10.843}, "sites": [["Sn", "16c", 0, 0, 0], ["Se", "32e", 0.2501, 0.2501, 0.2501]], "relaxed_in": "r²SCAN+rVV10", "starting_structure": "a guess, made by putting other elements into another crystal's structure, and relaxing or resizing it with learned potentials"}, "values": {"net_doping_per_cm3": [1e+18, 1e+19, 1e+20, 1e+21], "seebeck_coefficient_microvolt_per_K": {"300 K": [712, 514, 317, 128], "600 K": [94, 554, 383, 188], "900 K": [-155, 0, 388, 227]}, "seebeck_coefficient_with_scattering_by_density_of_states_microvolt_per_K": {"300 K": [660, 463, 268, 98], "600 K": [-490, 155, 349, 167], "900 K": [-338, -352, 30, 206]}, "conductivity_over_relaxation_time_1e18_per_ohm_m_s": {"300 K": [0.036, 0.36, 3.6, 32], "600 K": [0.077, 0.28, 2.7, 24], "900 K": [0.94, 0.82, 2.3, 20]}, "undoped_seebeck_coefficient_microvolt_per_K": {"300 K": -289, "600 K": -206, "900 K": -169}, "undoped_seebeck_coefficient_with_scattering_by_density_of_states_microvolt_per_K": {"300 K": -920, "600 K": -482, "900 K": -335}, "undoped_conductivity_over_relaxation_time_1e18_per_ohm_m_s": {"300 K": 0.00012, "600 K": 0.087, "900 K": 0.96}, "undoped_carriers_of_each_sign_per_cm3": {"300 K": 1000000000000000.0, "600 K": 8.6e+17, "900 K": 1e+19}, "fermi_level_below_the_valence_band_top_eV": {"300 K": [-0.15, -0.09, -0.03, 0.04], "600 K": [-0.34, -0.24, -0.12, 0.01], "900 K": [-0.41, -0.38, -0.23, -0.04]}, "conductivity_mass_in_electron_masses": {"300 K": [0.78, 0.78, 0.79, 0.89], "600 K": [1.1, 1.1, 1.1, 1.2], "900 K": [1.3, 1.3, 1.3, 1.4]}, "seebeck_mass_in_electron_masses": {"300 K": [5.5, 5.5, 5.4, 4.9], "600 K": [4.6, 4.6, 4.6, 4.3], "900 K": [4.2, 4.2, 4.2, 4.0]}, "highest_power_factor_over_relaxation_time_1e10_W_per_m_K2_s": {"300 K": 57, "600 K": 86, "900 K": 100}, "doping_at_that_power_factor_per_cm3": {"300 K": 6e+20, "600 K": 1e+21, "900 K": 1e+21}, "seebeck_coefficient_at_that_power_factor_microvolt_per_K": {"300 K": 174, "600 K": 188, "900 K": 227}, "gap_of_these_bands_eV": 0.57}, "ground_state": {"method": "r²SCAN+rVV10", "program": "dft", "energy_above_hull_meV_per_atom": 6, "magnetic_order": "none"}, "notes_on_the_results": {"notes": ["The undoped crystal's own electrons and holes change the coefficient by 10 μV/K or more up to 10¹⁹ per cm³ at 600 K and up to 10²⁰ at 900 K, and the second set's often at heavier doping and lower temperature too. Those values, of which some even have their sign reversed, hang on the gap, and on giving electrons and holes the same relaxation time. r²SCAN usually makes a gap too narrow. HSE06 gives these bands a gap of 0.92 eV.", "The bands have a gap of 0.57 eV, against a gap of 0.57 eV without spin–orbit coupling.", "Within 0.3 eV of their top, the valence bands have maxima at a point near k = (0.6, 0.6, 0.01) (12 valleys), at L (4 valleys, 0.03 eV lower), at Γ (one valley, shared by 2 bands, 0.09 eV lower), at Γ (one valley, 0.20 eV lower) and further off at other points. Here k is in the reciprocal axes of the conventional cell. Valleys with a barrier of under 15 meV between them count as one.", "The highest power factor is sought among the dopings of 10¹⁷ to 10²¹ per cm³ that give the coefficient the carriers' own sign, and leave the Fermi level within 0.5 eV of the gap. At 600 and 900 K it is still rising at one of those limits.", "The remaining notes are on the crystal's structure and ground state.", "The crystal lies 6 meV per atom above another structure of this formula, a measured one (COD 1548807) in space group P-3m1.", "At its size, the gap in r²SCAN+rVV10 is typically 20 to 40% too narrow, by our tests, and can be under half the real one."]}, "run_times": {"this_property": ["r²SCAN single point, 2 runs (12 atoms): 7 s (3×3×3 k-mesh) and 8 s (5×5×5 k-mesh) on 4 vCPUs (AMD EPYC).", "r²SCAN single point with band energies, 2 runs (12 atoms, 4×4×4 k-mesh): 14 s (bands at 9 k-points) and 21 s (bands at 33 k-points) on 4 vCPUs (AMD EPYC).", "r²SCAN+SOC single point with band energies, 3 runs (12 atoms, 4×4×4 k-mesh): from 17 s (bands at 10 k-points) to 2.2 min (bands at 137 k-points) on 16 vCPUs (Intel Xeon), summing to 3.1 min.", "BoltzTraP2, band interpolation and Boltzmann transport (12 atoms, 15 bands, 184 irreducible k-points): 6 s on 4 vCPUs (AMD EPYC).", "BoltzTraP2, band interpolation and search for valleys (12 atoms, 15 bands, 184 irreducible k-points): 4 s on 4 vCPUs (AMD EPYC).", "Together these used 54 vCPU-minutes."]}}